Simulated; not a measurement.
{"formula": "ScTiRu2", "space_group": "Fm-3m", "property": "Mössbauer parameters", "of": {"nucleus": "99Ru"}, "method": {"name": "r²SCAN", "program": "dft", "known_error": "In our tests its isomer shifts missed 11 measured ones by 0.06 mm/s on average, of a range of 1.9."}, "notes": ["The parameters are for atoms at rest. Velocities are for the γ ray of 89.4 keV.", "The isomer shift is against Ru metal, from the density at the nucleus by a straight line that is fitted to the measured shifts of 11 sites. Four of those are complex ions, which we calculated in salts of our own choice."], "structure": {"cell": {"a": 6.248}, "sites": [["Sc", "4a", 0, 0, 0], ["Ti", "4b", 0.5, 0.5, 0.5], ["Ru", "8c", 0.25, 0.25, 0.25]], "relaxed_in": "r²SCAN", "starting_structure": "a calculated one from the Materials Project"}, "values": {"sites": {"Ru": {"isomer_shift_mm_per_s": -0.05, "quadrupole_coupling_mm_per_s": 0}}}, "ground_state": {"method": "r²SCAN", "program": "dft", "energy_above_hull_meV_per_atom": 23, "magnetic_order": "none"}, "notes_on_the_results": {"notes": ["By Löwdin's projections, Ru's d orbitals hold 7.52 electrons. These counts move charge from anions to cations, so they compare only between sites with like neighbours, and to about 0.03 electron.", "The remaining notes are on the crystal's structure and ground state.", "The crystal lies 23 meV per atom above another structure of this formula, one from OQMD in space group P4/mmm."]}, "run_times": {"this_property": ["r²SCAN single point with electric field gradients, 2 runs (4 atoms): 11 s (19×19×19 k-mesh) and 20 s (25×25×25 k-mesh) on 4 vCPUs (AMD EPYC).", "r²SCAN single point (4 atoms, 15×15×15 k-mesh): 12 s on 4 vCPUs (Intel Xeon).", "Together these used 2.9 vCPU-minutes."]}}